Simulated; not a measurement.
{"material": "TaGe₂ on AlGaAs₂(001)", "family": "semiconductors under one contact", "design": {"semiconductor": "AlGaAs2", "face": "(001)", "contact": "TaGe2"}, "name": "TaGe₂ on AlGaAs₂(001)", "semiconductor": "AlGaAs2", "semiconductor_face": "(001)", "contact": "TaGe2", "contact_structure": "CrSi₂ type", "contact_space_group": "P6_222", "spin": "none, so any magnetic order is left out", "terminating_element": null, "segregated_element": null, "method": "Periodic cells of alternating semiconductor and contact, each with two interfaces and its own orientation of the contact, which takes the strain. The learned potential PET-MAD chose each cell's endings and arrangement. Our DFT code then relaxed all but the semiconductor's middle in r²SCAN (PAW, 480 eV). A barrier joins r²SCAN's Fermi level to the bulk's HSE06 band edges through the electrostatic potential in that middle, with spin–orbit coupling in the valence edge. It and the interface energy are means of the cell's two interfaces. The interface energy is against the bulk semiconductor and the strained contact, whose strain energy is the learned potential's, at the chemical potentials given, which are in the middle of any range that is left free, and against the pure element for any added atoms. That with no reservoir has each cell at the potentials that favour it least, of those that the two crystals allow with the difference between the two mixed elements held as given. A relaxation has settled once its forces are under 0.12 eV/Å and the next step promises under 0.03 eV, or once they are under 0.35 eV/Å and two steps have gained under 0.03 eV.", "check_against_measurements": {"summary": "The calculated electron barriers were compared with 84 published values, for cleanly laid metals and a few silicides on 16 semiconductors, and their difference between two semiconductors under one contact was 0.42 eV off (root mean square), or 0.38 eV without two partly finished cases. Diamond, SiC, GaN and ZnO were then set aside, as their barriers had been 0.6 to 1.2 eV off in separate checks of changing the contact, and on the other eleven it was 0.30 eV off, against 0.58 eV for predicting none, with barriers that were 0.16 eV too low on average, and nearly 0.4 eV on ZnS, ZnTe and CdTe. The difference between two contacts on one III–V crystal was worse than predicting none, and so was that between two nitrides or other such compounds on Si or Ge. On Ge, counting a later comparison, six of the seven contacts that were calculated under 0.35 eV measure 0.49 to 0.60. The ordered alloys, InAs, GaSb, AlSb, AlP, BP, BAs, BeTe, CdSe, the polar faces of CdS, compound contacts on any of these but Si and Ge, hole barriers, interface energies and the effect of changing the face are unchecked.", "properties": {"electron barrier": {"bar": "missed, with an error in a change of 0.42 eV, against a bar of 0.40 and 1.50 for predicting no change, once two partly finished cases are counted", "least_change_taken_as_resolved": "0.45 eV"}}, "failed": {"a barrier's change between two contacts on one III–V crystal": "an error in a change of 0.22 eV, against a bar of 0.40 and 0.17 for predicting no change", "a barrier's change between two nitrides or other such compounds on Si or Ge": "an error in a change of 0.36 eV, against a bar of 0.40 and 0.26 for predicting no change"}}, "notes": ["arsenic's chemical potential is against its layers as r²SCAN relaxed them, which lie much further apart than in grey arsenic", "every interface is clean and at 0 K; the search lets the outer 3 to 4 Å of each crystal mix, which for a reactive metal can take up most or all of the contact, as that may be only 11 Å thick", "the search is short and can miss the lowest arrangement, and the barriers have no image lowering or band bending", "the k-mesh is shifted to leave out the zone's centre, so states at a band's very edge aren't sampled; a negative barrier means that the Fermi level lies in the band, and its size is rough", "VASP supplied the band edges' small steps from the k-mesh to the true extrema, and the spin–orbit shift", "the two mixed elements' chemical potentials differ as the energies of formation of AlAs and GaAs do, or as nearly as the contact allows", "AlGaAs₂ is an ordered crystal, which stands for the alloy with equal parts", "a parent compound's calculated gap is 0.2 to 0.4 eV too narrow, so this crystal's is probably narrower than the real alloy's"], "caution": "Some of these results are doubtful; see the notes after them.", "electron_barrier_eV": 1.13, "hole_barrier_eV": 0.61, "hse06_band_gap_eV": 1.74, "interface_energy_J_per_m2": 1.21, "interface_energy_with_no_reservoir_J_per_m2": 1.5, "values_are": "means over the cells", "cells_without_a_result": 0, "barrier_standard_error_eV": 0.1, "barrier_standard_error_is": "from the 0.14 eV by which such a contact's cells usually scatter", "chemical_potentials_against_the_elements_eV": {"Al": -0.79, "Ga": -0.45, "As": -0.45, "Ta": -0.3, "Ge": -0.15}, "cells": [{"contact_face": "(10-10)", "contact_strains_percent": [1.0, -4.8], "area_angstrom2": 96.7, "formula": "Al24As55Ga24Ge58Ta33", "electron_barrier_eV": 1.16, "hole_barrier_eV": 0.58, "interface_energy_J_per_m2": 1.15, "rough_electron_barriers_at_the_semiconductors_upper_and_lower_faces_from_the_field_in_its_middle_eV": [1.09, 1.23], "k_mesh": [4, 2, 1], "largest_force_eV_per_angstrom": 0.092, "relaxation_settled": true, "thickest_mixed_layer_angstrom": 0.0, "contact_atoms": 91, "contact_atoms_over_3.6_angstrom_from_the_semiconductors": 62, "structure_from_the_learned_potential": {"lattice_angstrom": [[8.029, 0.0, 0.0], [0.0, 12.044, 0.0], [-0.433, 4.029, 39.783]], "species": ["Ta", "Ta", "Ta", "Ge", "Ge", "Ge", "Ge", "Ge", "Ge", "Ge", "Ge", "Ge", "Ta", "Ta", "Ta", "Ta", "Ta", "Ta", "Ge", "Ge", "As", "As", "As", "As", "As", "As", "As", "Al", "Al", "Al", "Al", "Al", "Al", "As", "As", "As", "As", "As", "As", "Ga", "Ga", "Ga", "Ga", "Ga", "Ga", "As", "As", "As", "As", "As", "As", "Al", "Al", "Al", "Al", "Al", "Al", "As", "As", "As", "As", "As", "As", "Ga", "Ga", "Ga", "Ga", "Ga", "Ga", "As", "As", "As", "As", "As", "As", "Al", "Al", "Al", "Al", "Al", "Al", "As", "As", "As", "As", "As", "As", "Ga", "Ga", "Ga", "Ga", "Ga", "Ga", "As", "As", "As", "As", "As", "As", "Al", "Al", "Al", "Al", "Al", "Al", "As", "As", "As", "As", "As", "As", "Ga", "Ga", "Ga", "Ga", "Ga", "Ga", "As", "As", "As", "As", "As", "As", "Ge", "Ge", "Ge", "Ta", "Ta", "Ta", "Ta", "Ta", "Ta", "Ge", "Ge", "Ge", "Ge", "Ge", "Ge", "Ge", "Ge", "Ta", "Ta", "Ta", "Ge", "Ge", "Ge", "Ge", "Ge", "Ge", "Ge", "Ge", "Ge", "Ta", "Ta", "Ta", "Ta", "Ta", "Ta", "Ge", "Ge", "Ge", "Ge", "Ge", "Ge", "Ge", "Ge", "Ge", "Ta", "Ta", "Ta", "Ge", "Ge", "Ge", "Ge", "Ge", "Ge", "Ge", "Ge", "Ge", "Ta", "Ta", "Ta", "Ta", "Ta", "Ta", "Ge", "Ge", "Ge", "Ge", "Ge", "Ge", "Ge", "Ge", "Ge"], "cartesian_positions_angstrom": [[2.427, 3.973, -15.685], [7.8, 7.982, -15.69], [5.135, 12.026, -15.643], [4.093, 9.68, -15.029], [3.512, 6.286, -15.019], [0.876, 10.194, -14.776], [1.354, 1.727, -14.72], [6.693, 5.724, -14.689], [6.163, 2.213, -14.548], [1.106, 6.0, -14.02], [6.576, 9.93, -13.965], [3.656, 2.08, -13.778], [2.688, 11.61, -13.648], [5.292, 7.733, -13.64], [2.376, 8.254, -13.604], [4.717, 4.405, -13.461], [8.006, 3.721, -13.442], [7.691, 0.193, -13.414], [5.042, 11.973, -12.852], [4.035, 9.697, -12.134], [3.748, 6.429, -12.115], [2.067, 3.935, -11.733], [6.336, 4.033, -11.404], [1.594, 0.059, -11.412], [6.632, 7.96, -11.3], [1.097, 8.056, -11.293], [6.561, 0.122, -11.052], [2.008, 5.966, -10.14], [1.971, 2.096, -10.061], [6.0, 9.975, -9.945], [1.743, 10.059, -9.968], [6.194, 5.975, -9.873], [6.101, 2.187, -9.836], [4.033, 6.009, -8.627], [3.896, 10.022, -8.632], [3.989, 2.018, -8.6], [0.076, 2.072, -8.457], [0.128, 5.964, -8.454], [7.924, 10.058, -8.39], [4.0, 8.007, -7.158], [3.986, 12.038, -7.162], [4.021, 4.033, -7.143], [0.017, 7.997, -7.072], [8.011, 0.037, -7.052], [0.046, 4.036, -7.008], [5.977, 0.01, -5.675], [6.017, 4.012, -5.667], [6.004, 8.021, -5.686], [2.012, 0.003, -5.669], [2.063, 4.014, -5.636], [2.029, 8.027, -5.665], [6.022, 10.037, -4.256], [6.022, 2.007, -4.256], [6.022, 6.022, -4.256], [2.007, 10.037, -4.256], [2.007, 2.007, -4.256], [2.007, 6.022, -4.256], [0.0, 10.037, -2.844], [0.0, 2.007, -2.844], [0.0, 6.022, -2.844], [4.015, 10.037, -2.844], [4.015, 2.007, -2.844], [4.015, 6.022, -2.844], [0.0, 0.0, -1.422], [8.029, 4.015, -1.422], [8.029, 8.029, -1.422], [4.015, 12.044, -1.422], [4.015, 4.015, -1.422], [4.015, 8.029, -1.422], [6.022, 0.0, 0.0], [6.022, 4.015, 0.0], [6.022, 8.029, 0.0], [2.007, 0.0, 0.0], [2.007, 4.015, 0.0], [2.007, 8.029, 0.0], [6.022, 10.037, 1.411], [6.022, 2.007, 1.411], [6.022, 6.022, 1.411], [2.007, 10.037, 1.411], [2.007, 2.007, 1.411], [2.007, 6.022, 1.411], [0.0, 10.037, 2.822], [0.0, 2.007, 2.822], [0.0, 6.022, 2.822], [4.015, 10.037, 2.822], [4.015, 2.007, 2.822], [4.015, 6.022, 2.822], [0.0, 0.0, 4.245], [8.029, 4.015, 4.245], [8.029, 8.029, 4.245], [4.015, 12.044, 4.245], [4.015, 4.015, 4.245], [4.015, 8.029, 4.245], [6.022, 0.006, 5.7], [6.023, 3.999, 5.699], [6.022, 8.027, 5.679], [2.008, 0.066, 5.656], [2.008, 3.94, 5.656], [2.008, 8.028, 5.65], [1.976, 5.96, 6.98], [2.037, 10.094, 6.985], [5.988, 6.025, 7.096], [6.055, 10.026, 7.103], [6.02, 2.002, 7.151], [2.008, 2.002, 7.194], [8.039, 5.972, 8.427], [4.001, 10.074, 8.435], [3.92, 6.014, 8.439], [0.095, 10.027, 8.449], [8.006, 1.962, 8.642], [4.037, 2.033, 8.648], [3.272, 8.056, 9.626], [0.75, 7.977, 9.628], [7.934, 4.053, 9.966], [4.112, 11.987, 9.983], [3.836, 4.117, 9.997], [0.168, 11.927, 10.005], [5.868, 4.675, 11.28], [6.177, 11.382, 11.308], [1.793, 4.067, 11.537], [2.212, 11.978, 11.55], [4.427, 8.254, 11.801], [7.636, 7.769, 11.806], [2.015, 8.011, 12.762], [5.405, 3.118, 13.031], [6.608, 0.93, 13.042], [5.904, 6.479, 13.32], [6.157, 9.536, 13.322], [0.712, 2.43, 13.331], [3.34, 1.548, 13.344], [0.918, 5.75, 13.412], [3.107, 10.272, 13.41], [0.588, 10.123, 13.892], [3.444, 5.904, 13.903], [4.914, 11.764, 14.565], [7.154, 4.242, 14.568], [1.714, 0.232, 14.781], [2.32, 3.744, 14.785], [7.609, 7.784, 14.824], [4.452, 8.234, 14.823], [2.014, 8.008, 15.585], [7.309, 11.981, 15.563], [4.751, 4.04, 15.568], [0.44, 2.321, 16.101], [3.126, 10.359, 16.15], [5.86, 6.338, 16.174], [3.599, 1.647, 16.102], [6.203, 9.677, 16.173], [0.903, 5.658, 16.159], [3.366, 5.995, 16.884], [6.035, 1.987, 16.826], [0.668, 10.021, 16.879], [2.191, 3.65, 17.641], [4.882, 11.687, 17.644], [7.567, 7.676, 17.675], [7.18, 4.329, 17.659], [1.84, 0.325, 17.642], [4.491, 8.338, 17.675], [4.689, 3.993, 18.412], [7.372, 12.024, 18.405], [2.013, 8.004, 18.432], [0.882, 5.705, 19.097], [3.564, 1.698, 19.064], [6.228, 9.712, 19.098], [0.472, 2.279, 19.076], [3.141, 10.305, 19.078], [5.834, 6.297, 19.108], [3.353, 6.003, 19.839], [6.032, 1.989, 19.814], [0.67, 10.015, 19.839], [7.152, 4.319, 20.515], [1.794, 0.306, 20.483], [4.464, 8.322, 20.524], [2.237, 3.678, 20.499], [4.912, 11.696, 20.48], [7.587, 7.69, 20.539], [2.016, 7.998, 21.289], [4.689, 4.002, 21.267], [7.37, 12.02, 21.266], [0.865, 5.682, 21.978], [3.562, 1.667, 21.913], [6.209, 9.686, 21.952], [5.837, 6.318, 21.964], [0.484, 2.315, 21.927], [3.148, 10.334, 21.927], [3.364, 6.001, 22.876], [6.055, 2.018, 22.812], [0.644, 9.985, 22.841], [7.479, 7.672, 23.523], [2.184, 3.699, 23.41], [4.896, 11.702, 23.359], [7.196, 4.334, 23.489], [1.825, 0.283, 23.368], [4.539, 8.312, 23.487]]}, "structure_relaxed_in_r2scan": {"lattice_angstrom": [[8.029, 0.0, 0.0], [0.0, 12.044, 0.0], [-0.479, 4.014, 39.807]], "species": ["Ta", "Ta", "Ta", "Ge", "Ge", "Ge", "Ge", "Ge", "Ge", "Ge", "Ge", "Ge", "Ta", "Ta", "Ta", "Ta", "Ta", "Ta", "Ge", "Ge", "As", "As", "As", "As", "As", "As", "As", "Al", "Al", "Al", "Al", "Al", "Al", "As", "As", "As", "As", "As", "As", "Ga", "Ga", "Ga", "Ga", "Ga", "Ga", "As", "As", "As", "As", "As", "As", "Al", "Al", "Al", "Al", "Al", "Al", "As", "As", "As", "As", "As", "As", "Ga", "Ga", "Ga", "Ga", "Ga", "Ga", "As", "As", "As", "As", "As", "As", "Al", "Al", "Al", "Al", "Al", "Al", "As", "As", "As", "As", "As", "As", "Ga", "Ga", "Ga", "Ga", "Ga", "Ga", "As", "As", "As", "As", "As", "As", "Al", "Al", "Al", "Al", "Al", "Al", "As", "As", "As", "As", "As", "As", "Ga", "Ga", "Ga", "Ga", "Ga", "Ga", "As", "As", "As", "As", "As", "As", "Ge", "Ge", "Ge", "Ta", "Ta", "Ta", "Ta", "Ta", "Ta", "Ge", "Ge", "Ge", "Ge", "Ge", "Ge", "Ge", "Ge", "Ta", "Ta", "Ta", "Ge", "Ge", "Ge", "Ge", "Ge", "Ge", "Ge", "Ge", "Ge", "Ta", "Ta", "Ta", "Ta", "Ta", "Ta", "Ge", "Ge", "Ge", "Ge", "Ge", "Ge", "Ge", "Ge", "Ge", "Ta", "Ta", "Ta", "Ge", "Ge", "Ge", "Ge", "Ge", "Ge", "Ge", "Ge", "Ge", "Ta", "Ta", "Ta", "Ta", "Ta", "Ta", "Ge", "Ge", "Ge", "Ge", "Ge", "Ge", "Ge", "Ge", "Ge"], "cartesian_positions_angstrom": [[2.49, 3.989, -15.705], [7.84, 7.991, -15.675], [5.191, 12.045, -15.605], [4.129, 9.682, -15.007], [3.553, 6.305, -15.0], [0.893, 10.236, -14.756], [1.374, 1.735, -14.721], [6.756, 5.708, -14.731], [6.222, 2.287, -14.662], [1.182, 5.994, -14.078], [6.558, 9.95, -14.037], [3.735, 2.104, -13.993], [2.741, 11.636, -13.668], [5.351, 7.685, -13.628], [2.38, 8.3, -13.614], [4.815, 4.411, -13.518], [8.03, 3.737, -13.424], [7.691, 0.233, -13.423], [5.046, 12.045, -12.813], [4.015, 9.721, -12.139], [3.726, 6.369, -12.151], [1.952, 3.929, -11.664], [6.309, 3.987, -11.403], [1.643, 0.024, -11.406], [6.667, 7.932, -11.306], [1.153, 8.094, -11.271], [6.581, 0.09, -11.032], [2.003, 6.001, -10.137], [1.951, 2.064, -10.037], [5.922, 9.921, -10.018], [1.693, 10.07, -9.9], [6.192, 5.956, -9.889], [6.092, 2.161, -9.817], [4.031, 6.006, -8.622], [3.868, 10.023, -8.614], [3.977, 2.015, -8.587], [0.063, 2.055, -8.432], [0.126, 5.959, -8.453], [7.836, 10.056, -8.388], [3.991, 8.005, -7.153], [3.978, 12.037, -7.149], [4.017, 4.032, -7.134], [-0.001, 8.0, -7.07], [7.989, 0.022, -7.037], [0.04, 4.03, -7.003], [5.962, 0.012, -5.669], [6.012, 4.011, -5.67], [5.992, 8.02, -5.686], [1.999, 0.001, -5.673], [2.057, 4.013, -5.641], [2.016, 8.026, -5.672], [6.022, 10.037, -4.256], [6.022, 2.007, -4.256], [6.022, 6.022, -4.256], [2.007, 10.037, -4.256], [2.007, 2.007, -4.256], [2.007, 6.022, -4.256], [0.0, 10.037, -2.844], [0.0, 2.007, -2.844], [0.0, 6.022, -2.844], [4.015, 10.037, -2.844], [4.015, 2.007, -2.844], [4.015, 6.022, -2.844], [0.0, 0.0, -1.422], [8.029, 4.015, -1.422], [8.029, 8.029, -1.422], [4.015, 12.044, -1.422], [4.015, 4.015, -1.422], [4.015, 8.029, -1.422], [6.022, 0.0, 0.0], [6.022, 4.015, 0.0], [6.022, 8.029, 0.0], [2.007, 0.0, 0.0], [2.007, 4.015, 0.0], [2.007, 8.029, 0.0], [6.022, 10.037, 1.411], [6.022, 2.007, 1.411], [6.022, 6.022, 1.411], [2.007, 10.037, 1.411], [2.007, 2.007, 1.411], [2.007, 6.022, 1.411], [0.0, 10.037, 2.822], [0.0, 2.007, 2.822], [0.0, 6.022, 2.822], [4.015, 10.037, 2.822], [4.015, 2.007, 2.822], [4.015, 6.022, 2.822], [0.0, 0.0, 4.245], [8.029, 4.015, 4.245], [8.029, 8.029, 4.245], [4.015, 12.044, 4.245], [4.015, 4.015, 4.245], [4.015, 8.029, 4.245], [6.02, 0.009, 5.688], [6.024, 4.0, 5.688], [6.022, 8.028, 5.674], [2.006, 0.066, 5.648], [2.008, 3.943, 5.648], [2.007, 8.028, 5.651], [1.974, 5.956, 6.984], [2.038, 10.097, 6.985], [5.988, 6.021, 7.09], [6.054, 10.033, 7.092], [6.02, 2.004, 7.142], [2.006, 2.003, 7.178], [8.032, 5.978, 8.43], [4.009, 10.073, 8.434], [3.926, 6.011, 8.44], [0.087, 10.037, 8.441], [8.01, 1.962, 8.629], [4.03, 2.043, 8.63], [3.262, 8.053, 9.636], [0.752, 7.995, 9.636], [7.896, 4.047, 9.962], [4.138, 12.003, 9.968], [3.817, 4.114, 10.005], [0.188, 11.934, 10.005], [5.842, 4.64, 11.303], [6.195, 11.402, 11.306], [1.771, 4.066, 11.553], [2.231, 11.978, 11.558], [4.404, 8.209, 11.812], [7.642, 7.823, 11.812], [2.01, 8.018, 12.747], [5.452, 3.093, 13.086], [6.59, 0.904, 13.092], [5.92, 6.482, 13.322], [6.133, 9.55, 13.321], [0.698, 2.417, 13.33], [3.334, 1.56, 13.334], [0.902, 5.774, 13.435], [3.117, 10.257, 13.436], [0.576, 10.112, 13.983], [3.445, 5.92, 13.989], [4.894, 11.747, 14.591], [7.158, 4.278, 14.586], [1.723, 0.234, 14.779], [2.299, 3.749, 14.778], [7.588, 7.807, 14.81], [4.466, 8.221, 14.807], [2.014, 8.015, 15.599], [7.323, 12.006, 15.61], [4.729, 4.024, 15.614], [0.426, 2.35, 16.097], [3.141, 10.366, 16.167], [5.854, 6.351, 16.17], [3.601, 1.632, 16.093], [6.201, 9.675, 16.166], [0.882, 5.664, 16.17], [3.359, 6.001, 16.89], [6.027, 1.996, 16.887], [0.663, 10.025, 16.887], [2.198, 3.668, 17.633], [4.91, 11.694, 17.639], [7.585, 7.68, 17.67], [7.151, 4.328, 17.655], [1.822, 0.32, 17.632], [4.47, 8.347, 17.661], [4.673, 3.997, 18.465], [7.38, 12.035, 18.457], [2.013, 8.008, 18.475], [0.87, 5.701, 19.11], [3.548, 1.692, 19.082], [6.222, 9.712, 19.105], [0.481, 2.297, 19.095], [3.15, 10.322, 19.093], [5.835, 6.307, 19.121], [3.349, 6.002, 19.89], [6.026, 1.996, 19.854], [0.673, 10.017, 19.878], [7.156, 4.329, 20.549], [1.791, 0.315, 20.511], [4.466, 8.339, 20.538], [2.229, 3.668, 20.536], [4.913, 11.693, 20.503], [7.584, 7.686, 20.555], [2.01, 8.003, 21.296], [4.697, 3.998, 21.286], [7.36, 12.028, 21.279], [0.883, 5.705, 22.005], [3.567, 1.682, 21.926], [6.239, 9.7, 21.951], [5.821, 6.314, 21.978], [0.461, 2.305, 21.96], [3.13, 10.326, 21.937], [3.367, 5.993, 22.878], [6.04, 2.01, 22.863], [0.652, 10.005, 22.869], [7.501, 7.683, 23.529], [2.174, 3.7, 23.444], [4.882, 11.694, 23.384], [7.208, 4.338, 23.514], [1.825, 0.309, 23.391], [4.548, 8.316, 23.485]]}}, {"contact_face": "(10-10)", "contact_strains_percent": [1.0, -4.8], "area_angstrom2": 96.7, "formula": "Al20As48Ga24Ge48Ta27", "electron_barrier_eV": 1.1, "hole_barrier_eV": 0.63, "interface_energy_J_per_m2": 1.27, "rough_electron_barriers_at_the_semiconductors_upper_and_lower_faces_from_the_field_in_its_middle_eV": [1.02, 1.19], "k_mesh": [4, 2, 1], "largest_force_eV_per_angstrom": 0.116, "relaxation_settled": true, "thickest_mixed_layer_angstrom": 0.0, "contact_atoms": 75, "contact_atoms_over_3.6_angstrom_from_the_semiconductors": 45, "structure_from_the_learned_potential": {"lattice_angstrom": [[8.029, 0.0, 0.0], [0.0, 12.044, 0.0], [-0.247, -0.047, 34.773]], "species": ["Ge", "Ge", "Ge", "Ta", "Ta", "Ta", "Ta", "Ta", "Ta", "Ge", "Ge", "Ge", "Ge", "Ge", "Ge", "Ge", "Ge", "Ge", "Ta", "Ta", "Ta", "Al", "Al", "As", "As", "As", "As", "As", "As", "Ga", "Ga", "Ga", "Ga", "Ga", "Ga", "As", "As", "As", "As", "As", "As", "Al", "Al", "Al", "Al", "Al", "Al", "As", "As", "As", "As", "As", "As", "Ga", "Ga", "Ga", "Ga", "Ga", "Ga", "As", "As", "As", "As", "As", "As", "Al", "Al", "Al", "Al", "Al", "Al", "As", "As", "As", "As", "As", "As", "Ga", "Ga", "Ga", "Ga", "Ga", "Ga", "As", "As", "As", "As", "As", "As", "Al", "Al", "Al", "Al", "Al", "Al", "As", "As", "As", "As", "As", "As", "Ga", "Ga", "Ga", "Ga", "Ga", "Ga", "As", "As", "As", "As", "As", "As", "Ge", "Ge", "Ge", "Ta", "Ta", "Ta", "Ta", "Ta", "Ta", "Ge", "Ge", "Ge", "Ge", "Ge", "Ge", "Ge", "Ge", "Ge", "Ta", "Ta", "Ta", "Ge", "Ge", "Ge", "Ge", "Ge", "Ge", "Ge", "Ge", "Ge", "Ta", "Ta", "Ta", "Ta", "Ta", "Ta", "Ge", "Ge", "Ge", "Ge", "Ge", "Ge", "Ge", "Ge", "Ge", "Ta", "Ta", "Ta", "Ge", "Ge", "Ge", "Ge", "Ge", "Ge"], "cartesian_positions_angstrom": [[3.422, 5.982, -13.632], [0.79, 2.011, -13.597], [6.126, 10.033, -13.499], [5.91, 5.698, -12.859], [3.59, 10.36, -12.836], [6.331, 2.29, -12.832], [3.275, 1.63, -12.824], [0.633, 9.695, -12.831], [0.95, 6.351, -12.778], [4.813, 8.073, -11.908], [7.482, 11.973, -11.867], [2.109, 3.956, -11.776], [7.464, 4.343, -11.222], [2.288, 8.19, -11.222], [4.697, 3.588, -11.173], [2.034, 11.976, -11.142], [4.929, 0.249, -11.182], [7.377, 7.78, -11.165], [3.648, 5.94, -10.911], [0.553, 2.071, -10.835], [6.111, 10.02, -10.646], [1.3, 5.969, -9.799], [2.039, 10.051, -9.573], [4.868, 2.034, -8.628], [4.279, 10.013, -8.627], [7.852, 10.062, -8.58], [3.923, 6.007, -8.477], [7.438, 2.025, -8.468], [7.453, 6.012, -8.37], [4.186, 0.016, -7.192], [4.127, 3.925, -7.121], [4.012, 8.082, -7.092], [7.956, 8.056, -7.099], [7.986, 12.035, -7.103], [7.974, 4.032, -7.04], [6.052, -0.014, -5.606], [6.018, 4.022, -5.577], [5.985, 8.035, -5.631], [2.072, 0.03, -5.791], [2.044, 3.972, -5.74], [1.976, 8.046, -5.698], [6.022, 10.037, -4.256], [6.022, 2.007, -4.256], [6.022, 6.022, -4.256], [2.007, 10.037, -4.256], [2.007, 2.007, -4.256], [2.007, 6.022, -4.256], [0.0, 10.037, -2.844], [0.0, 2.007, -2.844], [0.0, 6.022, -2.844], [4.015, 10.037, -2.844], [4.015, 2.007, -2.844], [4.015, 6.022, -2.844], [0.0, 0.0, -1.422], [8.029, 4.015, -1.422], [8.029, 8.029, -1.422], [4.015, 12.044, -1.422], [4.015, 4.015, -1.422], [4.015, 8.029, -1.422], [6.022, 0.0, 0.0], [6.022, 4.015, 0.0], [6.022, 8.029, 0.0], [2.007, 0.0, 0.0], [2.007, 4.015, 0.0], [2.007, 8.029, 0.0], [6.022, 10.037, 1.411], [6.022, 2.007, 1.411], [6.022, 6.022, 1.411], [2.007, 10.037, 1.411], [2.007, 2.007, 1.411], [2.007, 6.022, 1.411], [0.0, 10.037, 2.822], [0.0, 2.007, 2.822], [0.0, 6.022, 2.822], [4.015, 10.037, 2.822], [4.015, 2.007, 2.822], [4.015, 6.022, 2.822], [0.0, 0.0, 4.245], [8.029, 4.015, 4.245], [8.029, 8.029, 4.245], [4.015, 12.044, 4.245], [4.015, 4.015, 4.245], [4.015, 8.029, 4.245], [6.025, -0.007, 5.696], [6.027, 4.02, 5.696], [6.023, 8.02, 5.696], [1.997, -0.056, 5.646], [2.004, 4.015, 5.663], [2.015, 8.07, 5.646], [1.955, 1.95, 6.999], [2.043, 6.074, 7.016], [6.037, 2.013, 7.111], [6.029, 10.025, 7.116], [2.002, 10.027, 7.126], [6.01, 6.016, 7.138], [3.946, 1.973, 8.386], [0.07, 6.071, 8.44], [4.015, 10.011, 8.551], [0.034, 1.981, 8.531], [3.964, 6.01, 8.546], [8.033, 10.044, 8.579], [3.226, 3.93, 9.658], [0.724, 4.059, 9.664], [4.041, 0.042, 9.864], [8.035, 8.002, 9.956], [3.969, 8.017, 9.997], [0.086, 12.04, 10.024], [6.024, 0.273, 11.322], [6.012, 7.698, 11.371], [2.223, 11.891, 11.522], [1.865, 8.225, 11.663], [7.583, 4.526, 11.799], [4.246, 3.391, 11.831], [5.822, 10.014, 12.472], [3.193, 5.789, 12.575], [0.567, 2.185, 12.595], [5.688, 5.626, 13.259], [6.107, 2.278, 13.276], [3.262, 10.252, 13.375], [2.936, 1.656, 13.413], [0.812, 6.273, 13.426], [0.379, 9.642, 13.438], [4.488, 7.954, 14.026], [7.266, 11.982, 14.022], [1.874, 3.968, 14.159], [4.774, 0.225, 14.593], [6.976, 7.651, 14.653], [4.341, 3.631, 14.799], [7.429, 4.285, 14.799], [1.617, 11.658, 14.807], [2.096, 8.292, 14.858], [5.872, 9.976, 15.405], [0.526, 1.952, 15.5], [3.203, 5.959, 15.502], [6.069, 2.225, 16.196], [0.699, 6.267, 16.213], [3.408, 10.296, 16.207], [5.687, 5.679, 16.2], [0.309, 9.666, 16.227], [3.035, 1.627, 16.197], [1.867, 3.947, 16.882], [4.544, 7.984, 16.836], [7.205, 11.97, 16.834], [7.404, 4.282, 17.648], [2.061, 8.298, 17.663], [4.741, 0.256, 17.652], [7.009, 7.648, 17.654], [1.662, 11.649, 17.653], [4.352, 3.618, 17.658], [0.521, 1.937, 18.365], [3.204, 5.964, 18.362], [5.876, 9.976, 18.386], [0.719, 6.305, 19.143], [3.411, 10.315, 19.144], [6.09, 2.284, 19.13], [5.669, 5.62, 19.127], [0.312, 9.638, 19.145], [3.0, 1.597, 19.138], [1.855, 3.949, 19.752], [4.552, 7.962, 19.787], [7.208, 11.984, 19.786], [7.454, 4.255, 20.597], [2.102, 8.248, 20.569], [4.767, 0.204, 20.594], [6.994, 7.702, 20.62], [1.619, 11.704, 20.588], [4.303, 3.646, 20.596]]}, "structure_relaxed_in_r2scan": {"lattice_angstrom": [[8.029, 0.0, 0.0], [0.0, 12.044, 0.0], [-0.278, -0.04, 34.808]], "species": ["Ge", "Ge", "Ge", "Ta", "Ta", "Ta", "Ta", "Ta", "Ta", "Ge", "Ge", "Ge", "Ge", "Ge", "Ge", "Ge", "Ge", "Ge", "Ta", "Ta", "Ta", "Al", "Al", "As", "As", "As", "As", "As", "As", "Ga", "Ga", "Ga", "Ga", "Ga", "Ga", "As", "As", "As", "As", "As", "As", "Al", "Al", "Al", "Al", "Al", "Al", "As", "As", "As", "As", "As", "As", "Ga", "Ga", "Ga", "Ga", "Ga", "Ga", "As", "As", "As", "As", "As", "As", "Al", "Al", "Al", "Al", "Al", "Al", "As", "As", "As", "As", "As", "As", "Ga", "Ga", "Ga", "Ga", "Ga", "Ga", "As", "As", "As", "As", "As", "As", "Al", "Al", "Al", "Al", "Al", "Al", "As", "As", "As", "As", "As", "As", "Ga", "Ga", "Ga", "Ga", "Ga", "Ga", "As", "As", "As", "As", "As", "As", "Ge", "Ge", "Ge", "Ta", "Ta", "Ta", "Ta", "Ta", "Ta", "Ge", "Ge", "Ge", "Ge", "Ge", "Ge", "Ge", "Ge", "Ge", "Ta", "Ta", "Ta", "Ge", "Ge", "Ge", "Ge", "Ge", "Ge", "Ge", "Ge", "Ge", "Ta", "Ta", "Ta", "Ta", "Ta", "Ta", "Ge", "Ge", "Ge", "Ge", "Ge", "Ge", "Ge", "Ge", "Ge", "Ta", "Ta", "Ta", "Ge", "Ge", "Ge", "Ge", "Ge", "Ge"], "cartesian_positions_angstrom": [[3.427, 5.974, -13.692], [0.831, 2.017, -13.651], [6.154, 10.026, -13.572], [5.918, 5.741, -12.868], [3.63, 10.359, -12.85], [6.368, 2.257, -12.848], [3.307, 1.66, -12.832], [0.657, 9.712, -12.838], [0.98, 6.319, -12.764], [4.83, 8.075, -11.919], [7.482, 11.97, -11.909], [2.109, 3.949, -11.778], [7.435, 4.334, -11.218], [2.271, 8.182, -11.222], [4.824, 3.66, -11.151], [2.061, 12.024, -11.152], [4.913, 0.238, -11.156], [7.432, 7.826, -11.157], [3.612, 5.926, -10.965], [0.552, 2.084, -10.858], [6.121, 10.027, -10.682], [1.286, 5.984, -9.748], [2.041, 10.083, -9.588], [4.876, 2.005, -8.645], [4.282, 10.007, -8.618], [7.851, 10.056, -8.57], [3.903, 5.987, -8.491], [7.418, 2.011, -8.455], [7.383, 6.03, -8.394], [4.19, 0.016, -7.174], [4.121, 3.914, -7.128], [3.995, 8.058, -7.104], [7.947, 8.036, -7.093], [7.992, 12.037, -7.094], [7.958, 4.056, -7.05], [6.058, -0.018, -5.603], [6.009, 4.02, -5.58], [5.972, 8.037, -5.637], [2.074, 0.026, -5.776], [2.031, 3.978, -5.737], [1.965, 8.043, -5.697], [6.022, 10.037, -4.256], [6.022, 2.007, -4.256], [6.022, 6.022, -4.256], [2.007, 10.037, -4.256], [2.007, 2.007, -4.256], [2.007, 6.022, -4.256], [0.0, 10.037, -2.844], [0.0, 2.007, -2.844], [0.0, 6.022, -2.844], [4.015, 10.037, -2.844], [4.015, 2.007, -2.844], [4.015, 6.022, -2.844], [0.0, 0.0, -1.422], [8.029, 4.015, -1.422], [8.029, 8.029, -1.422], [4.015, 12.044, -1.422], [4.015, 4.015, -1.422], [4.015, 8.029, -1.422], [6.022, 0.0, 0.0], [6.022, 4.015, 0.0], [6.022, 8.029, 0.0], [2.007, 0.0, 0.0], [2.007, 4.015, 0.0], [2.007, 8.029, 0.0], [6.022, 10.037, 1.411], [6.022, 2.007, 1.411], [6.022, 6.022, 1.411], [2.007, 10.037, 1.411], [2.007, 2.007, 1.411], [2.007, 6.022, 1.411], [0.0, 10.037, 2.822], [0.0, 2.007, 2.822], [0.0, 6.022, 2.822], [4.015, 10.037, 2.822], [4.015, 2.007, 2.822], [4.015, 6.022, 2.822], [0.0, 0.0, 4.245], [8.029, 4.015, 4.245], [8.029, 8.029, 4.245], [4.015, 12.044, 4.245], [4.015, 4.015, 4.245], [4.015, 8.029, 4.245], [6.023, -0.007, 5.688], [6.027, 4.017, 5.684], [6.023, 8.02, 5.686], [2.0, -0.055, 5.642], [2.006, 4.012, 5.657], [2.014, 8.067, 5.642], [1.971, 1.949, 7.004], [2.035, 6.069, 7.012], [6.053, 2.01, 7.106], [6.033, 10.023, 7.114], [2.008, 10.025, 7.124], [6.003, 6.015, 7.124], [3.973, 1.995, 8.38], [0.051, 6.047, 8.422], [4.023, 10.007, 8.554], [0.044, 1.968, 8.532], [3.964, 6.02, 8.54], [8.036, 10.047, 8.576], [3.218, 3.952, 9.674], [0.729, 4.043, 9.684], [4.079, 0.055, 9.847], [8.016, 7.984, 9.919], [3.948, 8.016, 10.018], [0.141, 12.033, 10.05], [6.064, 0.308, 11.328], [6.01, 7.662, 11.367], [2.271, 11.87, 11.508], [1.833, 8.226, 11.654], [7.586, 4.52, 11.821], [4.222, 3.4, 11.848], [5.817, 10.017, 12.463], [3.198, 5.786, 12.603], [0.546, 2.188, 12.616], [5.71, 5.632, 13.268], [6.078, 2.296, 13.292], [3.301, 10.268, 13.395], [2.909, 1.66, 13.417], [0.818, 6.286, 13.441], [0.356, 9.618, 13.439], [4.496, 7.951, 14.045], [7.251, 11.995, 14.072], [1.86, 3.97, 14.127], [4.76, 0.26, 14.618], [6.97, 7.643, 14.676], [4.318, 3.633, 14.796], [7.427, 4.287, 14.809], [1.603, 11.647, 14.773], [2.113, 8.307, 14.835], [5.864, 9.983, 15.41], [0.53, 1.95, 15.517], [3.191, 5.961, 15.506], [6.049, 2.231, 16.186], [0.694, 6.288, 16.207], [3.386, 10.301, 16.19], [5.689, 5.677, 16.198], [0.324, 9.665, 16.199], [3.023, 1.614, 16.19], [1.862, 3.954, 16.876], [4.538, 7.998, 16.827], [7.202, 11.96, 16.824], [7.409, 4.282, 17.677], [2.069, 8.305, 17.678], [4.746, 0.266, 17.667], [6.992, 7.649, 17.673], [1.648, 11.662, 17.672], [4.332, 3.626, 17.685], [0.512, 1.937, 18.376], [3.206, 5.981, 18.371], [5.872, 9.98, 18.408], [0.717, 6.312, 19.12], [3.402, 10.326, 19.145], [6.077, 2.291, 19.139], [5.663, 5.622, 19.14], [0.313, 9.636, 19.144], [3.0, 1.597, 19.135], [1.856, 3.956, 19.724], [4.548, 7.974, 19.815], [7.203, 11.989, 19.799], [7.434, 4.246, 20.616], [2.084, 8.251, 20.59], [4.742, 0.203, 20.602], [7.023, 7.704, 20.619], [1.629, 11.715, 20.599], [4.304, 3.671, 20.63]]}}], "notes_on_the_results": {"notes": ["in cells 1 and 2 the two interfaces together are rich in the semiconductor's anions, as the search could choose among a face's endings and add atoms; a real contact with fewer to draw on could have another barrier", "the search could add or remove atoms at the chemical potentials given, as if from a reservoir, and the interface energy includes what that gained; had the two crystals been their only source, with pure elements left over or the alloy's proportions shifted, the same cells would give 1.50 J/m², or less if those elements reacted in turn", "along (001) this ordered alloy is a stack of pure planes, and the search tried only three of each face's four endings, so which parent compound's layer meets the contact, and a surplus of up to a plane, may come from that limit or from only a slight preference"]}, "run_times": ["structure search with the learned potential PET-MAD, 3 runs (167 to 229 atoms): 1,099 to 1,413 s each on 16 vCPUs (AMD EPYC).", "r²SCAN relaxation in our DFT code (194 atoms): 279 s on 60 vCPUs (Intel Xeon).", "r²SCAN single point in our DFT code (194 atoms): 545 s on 60 vCPUs (Intel Xeon).", "r²SCAN relaxation in our DFT code (167 atoms): 248 s on 16 vCPUs (Intel Xeon).", "r²SCAN single point in our DFT code (167 atoms): 313 s on 16 vCPUs (Intel Xeon)."]}